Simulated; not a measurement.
{"formula": "La2NiAl6Si4", "space_group": "R-3m", "property": "electric field gradients and quadrupole couplings", "method": {"name": "r²SCAN", "program": "our DFT code", "known_error": "In our tests on 74 crystals, 83 quadrupole couplings of various elements lay typically 10% from the measured ones, and within 25% four times in five, though small ones can be far off."}, "notes": ["The gradients are for atoms at rest. Vzz is the tensor's principal value of largest size. A coupling is the size of eQVzz/h, for the isotope's tabulated quadrupole moment Q (Stone, IAEA, INDC(NDS)-0833, 2021). A site's number counts its element's sites in the structure's order.", "The gradient at Ni is less sure than the known error says. In our repeats of gradients over 0.3 × 10²¹ V/m² that passed our other checks, our DFT code's and VASP's sizes differed by over a quarter at 17 of 48 sites of Ni and 12 of 44 of Ir, against 4% of all others."], "caution": "Some of these results are doubtful; see the notes after them.", "values": {"sites": {"La": {"Vzz_1e21_V_per_m2": 0.63, "asymmetry": 0.0, "isotope": "139La", "quadrupole_coupling_size_MHz": 3.13, "highest_NQR_line_MHz": 0.671}, "Ni": {"Vzz_1e21_V_per_m2": 0.03}, "Al1": {"Vzz_1e21_V_per_m2": -2.07, "asymmetry": 0.0, "Vzz_axis": "along c (towards a neighbouring Ni)", "isotope": "27Al", "quadrupole_coupling_size_MHz": 7.34, "highest_NQR_line_MHz": 2.2}, "Al2": {"Vzz_1e21_V_per_m2": -0.03}, "Al3": {"Vzz_1e21_V_per_m2": 2.56, "asymmetry": 0.0, "Vzz_axis": "along c (towards a neighbouring Si)", "isotope": "27Al", "quadrupole_coupling_size_MHz": 9.06, "highest_NQR_line_MHz": 2.72}, "Si1": {"Vzz_1e21_V_per_m2": -0.44, "asymmetry": 0.0}, "Si2": {"Vzz_1e21_V_per_m2": -0.47, "asymmetry": 0.0}}}, "structure": {"cell": {"a": 4.144, "c": 52.792}, "sites": [["La", "6c", 0, 0, 0.4314], ["Ni", "3a", 0, 0, 0], ["Al", "6c", 0, 0, 0.0453], ["Al", "6c", 0, 0, 0.1842], ["Al", "6c", 0, 0, 0.321], ["Si", "6c", 0, 0, 0.136], ["Si", "6c", 0, 0, 0.2709]], "relaxed_in": "r²SCAN", "starting_structure": "a calculated one, made by putting other elements into a structure from the Materials Project or the Crystallography Open Database and relaxing it with the learned potential PET-OMat"}, "ground_state": {"method": "r²SCAN", "program": "our DFT code", "energy_above_hull_meV_per_atom": 0, "magnetic_order": "none"}, "notes_on_the_results": {"notes": ["By Löwdin's projections, Al1's p orbital along the axis of Vzz holds 0.80 electrons, and the two across it 0.61 each on average; Al2's p orbital along the axis of Vzz holds 0.66 electrons, and the two across it 0.64 each on average; Al3's p orbital along the axis of Vzz holds 0.60 electrons, and the two across it 0.78 each on average. These counts move charge from anions to cations, so they compare only between sites with like neighbours, and to about 0.03 electron. In our tests an imbalance of under 0.2 electron followed the gradient poorly.", "At La, Ni, Si1 and Si2, a coarser mesh of k-points may change the gradient by up to a quarter, or by 0.04 × 10²¹ V/m² where it is small.", "At Ni the asymmetry comes out as 0.00, and 61Ni's coupling and highest NQR line as 0.126 and 0.063 MHz. Only Vzz is given as a value, and it shows only that the gradient is near zero, since in a metal so small a one may be mostly the k-mesh's noise.", "At Al2 the asymmetry comes out as 0.00, with Vzz along c (towards a neighbouring Si), and 27Al's coupling and highest NQR line as 0.119 and 0.036 MHz. Only Vzz is given as a value, and it shows only that the gradient is near zero, since in a metal so small a one may be mostly the k-mesh's noise."]}, "run_times": {"this_property": ["Our DFT code, r²SCAN single point with electric field gradients (13 atoms, 675 k-points): 7 s on 16 vCPUs (AMD EPYC).", "Our DFT code, r²SCAN single point with electric field gradients (13 atoms, 361 k-points): 18 s on 4 vCPUs (AMD EPYC).", "Our DFT code, r²SCAN single point (13 atoms, 361 k-points): 27 s on 4 vCPUs (AMD EPYC).", "Together these used 4.9 vCPU-minutes."]}}